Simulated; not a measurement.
{"formula": "MgFe4P12", "space_group": "Im-3", "property": "magnetic ground state among collinear orders", "method": {"name": "r²SCAN", "program": "dft", "known_error": "On metals of V to Ni other than oxides and halides in our tests, it told rightly whether a magnet has a net moment or is an antiferromagnet in 82 of 96, made strong magnets' net moments 14% too large on average, and gave moments to 13 of 22 that have no magnetic order. Its competing phases and elements may have used any of our builds. Put on one zero, their energies agreed within 0.13 meV per atom in nine of ten, but about one magnetic run in fifty ended in another state."}, "notes": ["The moments are spins alone, and a site's is that within a sphere whose radius is about 0.4 of its atom's shortest bond.", "Moments that are too large can reverse the polarisation's sign, as they do in iron.", "r²SCAN puts the magnetic metals Cr, Fe and Co too low in energy beside many of their compounds, so one that has been made can seem unstable, most of all where that element is among its competing phases.", "In our tests r²SCAN made most magnetic metals' net moments too large, a few by over half. A weak moment can be several times too large, and even a large one may not be real."], "caution": "Some of these results are doubtful; see the notes after them.", "structure": {"cell": {"a": 7.758}, "sites": [["Mg", "2a", 0, 0, 0], ["Fe", "8c", 0.25, 0.25, 0.25], ["P", "24g", 0, 0.147, 0.3516]], "relaxed_in": "r²SCAN", "starting_structure": "a calculated one from the Alexandria database"}, "values": {"magnetic_order": "ferromagnetic", "kind_of_order_is_decided_in_this_method": true, "net_moment_μB_per_formula_unit": 1.6, "magnetisation_T": 0.08, "site_moments_μB": {"Mg": -0.04, "Fe": [0.58, -0.06]}, "spin_polarisation_at_fermi_level_percent": -77}, "ground_state": {"method": "r²SCAN", "program": "dft", "energy_above_hull_meV_per_atom": 99}, "notes_on_the_results": {"notes": ["By their coarse meshes of k-points, the list's energies can be several meV off.", "The polarisation is averaged over about 0.1 eV, and is negative since it favours the minority spin.", "This is the lowest state found from ten collinear starts. The list's distances and energies, per magnetic atom, are from rougher runs with fewer k-points, on the structure relaxed from parallel spins. With the two compared states relaxed and with the full k-points, the best other state lies 8.3 meV per magnetic atom higher. The list leaves out further states, from +15.1 up. The atoms that count as magnetic here are 3/4 of the Fe.", "In its magnetic order, a distortion shifts atoms by up to 0.01 Å, which is averaged out in the structure that is given."]}}